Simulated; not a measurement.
{"formula": "C10H6CuN4NiS4", "space_group": "P4_2/mmc", "property": "altermagnetism and spin splitting", "method": {"name": "r²SCAN+rVV10", "program": "dft", "known_error": "Its classing of a given order agreed with a second analysis for all 137 antiferromagnets in our tests, so it is as sure as the calculated order and structure."}, "notes": ["The remaining notes are on the crystal's structure and ground state.", "r²SCAN+rVV10 can choose the wrong magnetic order, or give one to a crystal that really has none."], "caution": "The crystal's structure or ground state is in some doubt; see the notes after the results.", "structure": {"cell": {"a": 6.777, "c": 16.115}, "sites": [["Cu", "2e", 0, 0, 0.25], ["Ni", "2c", 0, 0.5, 0], ["C", "4h", 0.5, 0.5, 0.2127], ["C", "8o", 0, 0.3948, 0.1859], ["C", "8o", 0, 0.3986, 0.3291], ["N", "8o", 0, 0.2957, 0.2575], ["H", "4h", 0.5, 0.5, 0.1465], ["H", "8o", 0, 0.3148, 0.3861], ["S", "8o", 0, 0.2725, 0.093]], "relaxed_in": "r²SCAN+rVV10", "starting_structure": "a measured one from the Crystallography Open Database"}, "values": {"is_altermagnet": false, "largest_spin_moment_within_a_sphere_μB": 0.6}, "ground_state": {"method": "r²SCAN+rVV10", "program": "dft", "energy_above_hull_meV_per_atom": 326, "magnetic_order": "antiferromagnetic"}, "notes_on_the_results": {"notes": ["In the calculated order, spins are opposed in all of the Cu–Cu pairs at 6.78 Å and in all at 8.06 Å. The real crystal's pattern can be another.", "It isn't an altermagnet, since a translation takes one spin's atoms to the other's, which makes the two spins' bands the same at every k-point. None of the orders that were searched is one.", "The remaining notes are on the crystal's structure and ground state.", "Calculated moments can open a gap as narrow as this crystal's in one that is really a metal, as r²SCAN's do in TaSe₂, though a real gap may also be wider."]}}